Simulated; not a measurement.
{"formula": "Ca2GeS4", "space_group": "Pnma", "property": "lattice thermal conductivity", "of": {"temperature_K": 300}, "method": {"name": "the phonons' Boltzmann equation with three-phonon, four-phonon and isotope scattering, and wave-like tunnelling between branches, on forces from r²SCAN+rVV10", "program": "The DFT code, phono3py 4.13 and FourPhonon 1.3, with our own scripts for the force constants", "known_error": "In our test of r²SCAN near 300 K on 44 crystals that are bonded in three dimensions, it lay typically 13% above single crystals' measured values and 50% above polycrystals', and one in ten was off by a factor of 2."}, "notes": ["The crystal is taken as perfectly ordered, and any mixing of its elements on one kind of site, as in a solid solution, would usually lower the conductivity, and greatly if their masses differ widely.", "The conductivity is a mean over directions, for the perfect lattice as it is at 0 K, whether or not that survives to this temperature.", "The force constants were fitted to the forces in 50 randomly displaced supercells, with Born charges found by perturbation theory with r²SCAN.", "The strongest bonds set the cubic forces' share, which says little of a loosely held atom.", "The carriers' medians are weighted by the heat that each mode carries, and that of the free path needn't be the product of the other two. These medians follow whichever modes still carry the heat, so more scattering can raise them.", "Branches are counted from the lowest at each wavevector.", "The phonons' mesh has 189 wavevectors, and a listed mode's share of the heat is that of all its equivalent wavevectors together. The modes nearest Γ also stand for the longer waves that the mesh misses, so their shares, and those of the lowest frequencies, depend on the mesh.", "Tunnelling between branches is in the conductivity, and is left out of the shares of the heat and of the medians.", "The grains' walls are taken to scatter every phonon. The values by axis within one grain have the bulk crystal's tunnelling.", "An element's sites are numbered in the order in which the structure lists them.", "Wavevectors q are in the reciprocal axes of the conventional cell.", "The remaining notes are on the crystal's structure and ground state.", "The gap in r²SCAN+rVV10 is typically 20 to 30% too narrow, by our tests."], "caution": "The crystal's structure or ground state is in some doubt; see the notes after the results.", "values": {"conductivity_W_per_m_K": 3.7, "conductivity_by_axis_W_per_m_K": {"a": 2.6, "b": 3.9, "c": 4.7}, "isotopically_pure_conductivity_W_per_m_K": 3.8, "conductivity_in_100_nm_grains_W_per_m_K": 2.5, "conductivity_by_axis_within_one_100_nm_grain_W_per_m_K": {"a": 1.7, "b": 2.6, "c": 3.3}, "frequency_below_which_heat_is_carried_in_100_nm_grains_cm-1": {"50%": 59, "90%": 153}, "percent_of_heat_by_the_lowest_three_branches_in_100_nm_grains": 43, "lattice_thermal_diffusivity_mm2_per_s": 2.5, "isochoric_heat_capacity_MJ_per_m3_K": 1.49, "heat_carriers": {"median_free_path_nm": 42, "median_speed_km_per_s": 2.3, "median_lifetime_ps": 16, "percent_of_heat_capacity_that_carries_half_the_heat": 1.0}, "frequency_below_which_heat_is_carried_cm-1": {"50%": 46, "90%": 122}, "percent_of_heat_by_frequency_cm-1": {"0 to 20": 10, "20 to 40": 33, "40 to 60": 23, "60 to 80": 13, "80 to 100": 8, "100 to 120": 4, "120 to 140": 3, "140 to 160": 2, "160 to 180": 2, "over 180": 4}, "percent_of_heat_by_branch": {"1": 21, "2": 23, "3": 14, "4": 5, "5": 3, "6": 1, "7 to 84": 32}, "modes_that_carry_the_most_heat": [{"branch": 2, "at": "q = (1/3, 1/7, 1/9)", "equivalent_wavevectors": 8, "frequency_cm-1": 32, "speed_km_per_s": 2.5, "lifetime_ps": 43, "percent_of_heat": 3.1}, {"branch": 1, "at": "q = (0, 1/7, 0)", "equivalent_wavevectors": 2, "frequency_cm-1": 14, "speed_km_per_s": 2.5, "lifetime_ps": 170, "percent_of_heat": 2.9}, {"branch": 3, "at": "q = (0, 0, 1/9)", "equivalent_wavevectors": 2, "frequency_cm-1": 34, "speed_km_per_s": 5.8, "lifetime_ps": 29, "percent_of_heat": 2.8}, {"branch": 2, "at": "q = (0, 1/7, 1/9)", "equivalent_wavevectors": 4, "frequency_cm-1": 24, "speed_km_per_s": 2.8, "lifetime_ps": 68, "percent_of_heat": 2.8}, {"branch": 3, "at": "q = (0, 1/7, 0)", "equivalent_wavevectors": 2, "frequency_cm-1": 29, "speed_km_per_s": 4.9, "lifetime_ps": 41, "percent_of_heat": 2.7}, {"branch": 2, "at": "q = (1/3, 0, 1/9)", "equivalent_wavevectors": 4, "frequency_cm-1": 26, "speed_km_per_s": 2.5, "lifetime_ps": 63, "percent_of_heat": 2.6}, {"branch": 3, "at": "q = (0, 1/7, 1/9)", "equivalent_wavevectors": 4, "frequency_cm-1": 45, "speed_km_per_s": 5.2, "lifetime_ps": 16, "percent_of_heat": 2.3}, {"branch": 1, "at": "q = (1/3, 0, 0)", "equivalent_wavevectors": 2, "frequency_cm-1": 20, "speed_km_per_s": 2.3, "lifetime_ps": 90, "percent_of_heat": 2.2}], "heat_capacity_weighted_anharmonic_linewidth_percent_of_frequency": 1.6, "cubic_forces_at_classical_thermal_displacements_percent_of_harmonic": 19, "four_phonon_percent_of_heat_carrying_phonons_scattering": 9, "tunnelling_percent_of_conductivity": 8}, "structure": {"cell": {"a": 13.603, "b": 8.171, "c": 6.305}, "sites": [["Ca", "4a", 0, 0, 0], ["Ca", "4c", 0.2268, 0.25, 0.4825], ["Ge", "4c", 0.4069, 0.25, 0.9074], ["S", "4c", 0.0582, 0.25, 0.7296], ["S", "4c", 0.4076, 0.25, 0.2554], ["S", "8d", 0.169, 0.5368, 0.2601]], "relaxed_in": "r²SCAN+rVV10", "starting_structure": "a calculated one from the Materials Project"}, "ground_state": {"method": "r²SCAN+rVV10", "program": "dft", "energy_above_hull_meV_per_atom": 0, "magnetic_order": "none"}, "notes_on_the_results": {"notes": ["The conductivity would be 11% higher without four-phonon scattering, and unchanged in the relaxation-time approximation.", "Our own correction for the longest sound waves, which phono3py's mesh samples poorly, gives 13% of the conductivity.", "Tunnelling isn't calculated again for the mean values without four-phonon scattering, with one isotope of each element and in grains, but is held at 0.32 W/(m K).", "By the fitted force constants, the lowest optical mode at Γ is 43 cm⁻¹, with 48% of its kinetic energy on S (30% on S1 and 13% on S3), 39% on Ca (35% on Ca1) and 14% on Ge; and the lowest mode of the waves that double the cell, at q = (1/2, 0, 0), is 29 cm⁻¹, moving the atoms mostly along b, with 46% of its kinetic energy on S (20% on S3 and 15% on S1), 29% on Ca (17% on Ca1 and 12% on Ca2) and 25% on Ge. Under 40 cm⁻¹ the fit can be off by tens of cm⁻¹, and can hide a weak instability.", "A separate calculation of its harmonic spectrum, by frozen waves, found no imaginary mode at its own wavevectors.", "The remaining notes are on the crystal's structure and ground state.", "Learned potentials relaxed some other structures of this formula and put them higher, and DFT didn't calculate them, so one may still be lower."]}, "run_times": {"this_property": ["Drawing of randomly displaced supercells: 2 s on 4 vCPUs (AMD EPYC).", "r²SCAN+rVV10 single point, 54 runs: from 14 s (84 atoms, 3 k-points) to 83 s (140 atoms, 2×2×2 k-mesh) on 16 vCPUs, summing to 26 min.", "r²SCAN DFPT permittivity and Born charges with their ground state (28 atoms, 24 k-points, further k-points of its own for the field's response): 41 s on 16 vCPUs (AMD EPYC).", "phono3py and FourPhonon, phonon Boltzmann transport with three-phonon scattering and randomly sampled four-phonon processes, after a fit of force constants to given forces (28 atoms, 189 three-phonon q-points): 8.3 min on 16 vCPUs (AMD EPYC).", "Together these used 9.4 vCPU-hours."]}}